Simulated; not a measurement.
{"formula": "Mg2Al2Te2S3", "space_group": "P-3m1", "property": "one free layer's structure and bands, and the energy to peel it off the crystal", "method": {"name": "r²SCAN+rVV10, with HSE06 for the gap that is marked so", "program": "dft", "known_error": "In our tests its exfoliation energies lay within the wide scatter of measurements for three crystals and 35% under the one measurement for a fourth, the gaps of 11 monolayers were on average a fifth narrower than tunnelling spectra give on a substrate (which itself narrows them), and the ionisation energies of three dichalcogenides were within 0.15 eV of the usual values on a substrate, so that with the narrow gaps their affinities came out 0.4 to 0.6 eV too large, while wide-gap BN's ionisation energy was 1.5 eV too small. Those tests were all without HSE06."}, "notes": ["The layer's other figures leave out spin–orbit coupling.", "The shortest contact between the crystal's layers is Te–Te.", "The layer was relaxed with about 14 Å of vacuum between its images, keeping its symmetry, and wasn't tested for distortions or unstable vibrations. Its cell is converged to about 0.3% by its stress, with any steps made between relaxations in fixed cells.", "The space group and the ground state are the bulk crystal's, as are the sizes of the errors in the later notes, though their warnings about the method hold for the layer too.", "The remaining notes are on the crystal's structure and ground state.", "The gap in r²SCAN+rVV10 is typically 20 to 30% too narrow, by our tests.", "With spin–orbit coupling a gap in r²SCAN+rVV10 is usually too narrow, so it needn't be nearer the real one than the gap without."], "caution": "Some of these results are doubtful; see the notes after them.", "structure": {"free_layer": {"layer_group_in_its_standard_setting": "p-3m1", "cell": {"a": 3.939, "b": 3.939, "gamma": 120.0}, "columns": ["element", "x", "y", "height_Å"], "atoms": [["Mg", 0.3333, 0.6667, -1.47], ["Mg", 0.6667, 0.3333, 1.47], ["Al", 0.6667, 0.3333, -4.909], ["Al", 0.3333, 0.6667, 4.909], ["Te", 0.3333, 0.6667, -6.213], ["Te", 0.6667, 0.3333, 6.213], ["S", 0.6667, 0.3333, -2.739], ["S", 0.0, 0.0, 0.0], ["S", 0.3333, 0.6667, 2.739]], "relaxed_in": "r²SCAN+rVV10"}, "bulk_crystal": {"cell": {"a": 3.939, "c": 16.065}, "sites": [["Mg", "2d", "1/3", "2/3", 0.0915], ["Al", "2d", "1/3", "2/3", 0.6945], ["Te", "2d", "1/3", "2/3", 0.3868], ["S", "1a", 0, 0, 0], ["S", "2d", "1/3", "2/3", 0.8296]], "relaxed_in": "r²SCAN+rVV10", "starting_structure": "a calculated one, made by putting other elements into a structure from the Materials Project or the Crystallography Open Database and relaxing it with the learned potential PET-OMat"}}, "values": {"exfoliation_energy_meV_per_Å2": 15.4, "exfoliation_energy_meV_per_atom": 23, "layer_band_gap_eV": 2.89, "layer_gap_is_direct": false, "layer_least_direct_gap_eV": 3.43, "layer_valence_top_at": "Γ", "layer_conduction_bottom_at": "M", "layer_band_gap_hse06_eV": 3.25, "layer_band_gap_with_spin_orbit_eV": 2.64, "layer_ionisation_energy_eV": 5.57, "layer_electron_affinity_eV": 2.68, "layer_magnetic_order": "none", "layer_thickness_between_outermost_nuclei_Å": 12.43, "layer_strain_when_freed_percent": 0.0, "layer_spacing_in_the_crystal_Å": 16.07, "shortest_contact_between_layers_Å": 4.29}, "ground_state": {"method": "r²SCAN+rVV10", "program": "dft", "energy_above_hull_meV_per_atom": 34, "magnetic_order": "none"}, "notes_on_the_results": {"notes": ["Where the edges lie is less sure than the gap, since other valleys may come close.", "In HSE06, by the DFT code, at the same positions and without spin–orbit coupling, the layer's gap is 3.25 eV, indirect by 0.62 eV. The crystal's gap in HSE06 is 2.97 eV.", "In the DFT code's r²SCAN+rVV10, the layer's gap is 2.64 eV with spin–orbit coupling and 2.89 eV without."]}, "run_times": {"this_property": ["r²SCAN+rVV10 single point, 7 runs (9 atoms): from 7 s to 12 s (both of those: 72 k-points) on 4 vCPUs (AMD EPYC), summing to 57 s.", "r²SCAN+rVV10 relaxation in a fixed cell, 2 runs (9 atoms, 36 k-points, cell with vacuum): 12 s (4 steps) and 13 s (5 steps) on 4 vCPUs (AMD EPYC).", "r²SCAN+rVV10 single point with band energies, 6 runs (9 atoms, 36 k-points, cell with vacuum): from 8 s (bands at 11 k-points) to 15 s (bands at 37 k-points) on 4 vCPUs (AMD EPYC), summing to 70 s.", "HSE06 single point with band energies, 2 runs (9 atoms): 12 s (72 k-points, bands at 1 k-point) and 46 s (36 k-points, bands at 3 k-points, cell with vacuum) on 16 vCPUs.", "r²SCAN+rVV10+SOC single point with band energies, 2 runs (9 atoms, 25 k-points, cell with vacuum): 8 s (with a search for the band edges over many further k-points) and 9 s (bands at 12 k-points) on 16 vCPUs (AMD EPYC).", "Together these used 30 vCPU-minutes."]}}